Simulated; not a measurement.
{"material": "amorphous Si₄₅N₃₉C₁₆ at 2.666 g/cm³", "family": "covalent amorphous films", "design": {"base": "Si", "second": "C", "second_percent": 16, "third": "N", "third_percent": 39, "fourth": null, "fourth_percent": 0, "packing": 92}, "nominal_atomic_percent": {"C": 16.0, "N": 39.0, "Si": 45.0}, "method": "One cell of this glass, which learned potentials quenched from the melt and DFT then relaxed. One cell's values scatter about the glass's. Springs hindered gas molecules from forming while it was hot, and where there is Si they also hinder any O from bonding to C or H. The density is an input. So fast a quench leaves far more dangling bonds than a real film has, and the composition may really crystallise or unmix. VASP then calculated the cells in r²SCAN+rVV10 at one k-point, without spin. A cell counts as relaxed if no force is over 0.15 eV/Å. A learned potential proposes how the ions follow a strain or a field, and directions in which it slides are pinned. That can leave one cell's modulus a fifth too high. The moduli are Voigt's averages, an upper bound. Neighbours are counted within 0.4 Å of the sum of their covalent radii but not across four-membered rings, and their means are over the atoms other than hydrogen. The mean bond length averages each kind of bond's median, and leaves out bonds to hydrogen. The formation energy is from the elements' crystals and molecules, whose runs had their own cutoff and k-meshes, with no correction. The electrons' responses are plain r²SCAN's. The spectrum is of independent electrons on a finer mesh, with the empty bands raised by HSE06's shift. The index is at 633 nm, from ε∞ in a finite field, with that spectrum's dispersion. A defect's absorption can pull a cell's index below √ε∞.", "check_against_measurements": {"summary": "Against measurements on deposited films, at their measured densities, this method's mean error, and its root-mean-square error in a change, were: Young's modulus 15% high and 31% (9 cases, and 4 with no value); index 31% high and 76% (10 cases, and 7 with no value); dielectric constant κ 4% low and 23% (13 cases, and 1 with no value). Over amorphous materials of all sorts, they were 1% high and 2% for 50 bond lengths, and 1% high and 13% for 53 coordination numbers. The index did no better than predicting no change. No formation energy or thermal conductivity was compared.", "properties": {"Young's modulus": {"bar": "missed, with an error in a change of 31%, against a bar of 22% and 143% for predicting no change", "least_change_taken_as_resolved": "37%"}, "dielectric constant κ": {"bar": "missed, with an error in a change of 23%, against a bar of 15% and 40% for predicting no change", "least_change_taken_as_resolved": "27%"}, "mean bond length": {"bar": "missed, with an error in a change of 2.7% among films, against a bar of 2% and 22% for predicting no change", "least_change_taken_as_resolved": "4%"}, "mean coordination number": {"bar": "missed, with an error in a change of 13% (15% among films), against a bar of 10% and 69% for predicting no change", "least_change_taken_as_resolved": "17%"}}, "failed": {"refractive index": "an error in a change of 76%, against a bar of 3.5% and 18% for predicting no change"}}, "atoms_in_the_cell": {"C": 16, "N": 40, "Si": 46}, "density_g_per_cm3": 2.666, "youngs_modulus_gpa": 203.754, "mean_coordination": 3.451, "mean_bond_length_angstrom": 1.811, "formation_energy_ev_per_atom": -0.549, "pressure_gpa": -3.739, "bulk_modulus_gpa": 129.281, "shear_modulus_gpa": 82.336, "failures": [], "structure_from_the_learned_potential": {"cubic_cell_side_angstrom": 10.839, "positions_angstrom": {"C": [[10.503, 5.585, 7.636], [7.465, 9.528, 5.574], [9.405, 7.52, 4.203], [3.675, 7.145, 1.428], [6.346, 9.778, 6.346], [4.225, 0.649, 10.405], [8.804, 1.618, 8.143], [7.48, 1.716, 5.934], [4.746, 7.222, 0.591], [10.73, 5.104, 6.538], [2.496, 6.46, 1.725], [0.689, 8.708, 3.004], [9.528, 4.514, 3.844], [8.334, 1.816, 6.94], [3.753, 9.896, 10.102], [7.874, 1.76, 4.507]], "N": [[0.323, 3.442, 1.626], [6.312, 0.067, 3.406], [6.634, 6.045, 3.822], [3.94, 8.006, 4.444], [9.065, 8.978, 1.13], [1.262, 8.251, 5.779], [9.876, 7.591, 9.696], [6.716, 3.054, 9.812], [5.612, 3.242, 3.94], [2.657, 10.356, 4.972], [5.7, 5.491, 9.493], [2.488, 3.605, 3.264], [4.254, 5.536, 3.762], [10.046, 10.313, 9.653], [7.493, 6.741, 10.807], [1.27, 9.113, 8.401], [5.915, 1.115, 8.192], [1.827, 1.958, 5.733], [7.523, 0.435, 10.405], [6.071, 4.605, 1.423], [10.81, 0.062, 6.779], [1.25, 5.987, 4.116], [3.057, 9.828, 2.232], [3.141, 0.471, 7.761], [9.695, 8.285, 7.069], [10.22, 6.41, 1.386], [4.06, 3.138, 8.74], [5.723, 6.92, 6.289], [9.762, 1.01, 1.098], [1.199, 8.638, 0.279], [4.628, 1.564, 5.832], [6.48, 1.945, 1.547], [5.928, 8.254, 8.948], [8.799, 3.751, 0.872], [3.722, 8.733, 7.166], [5.957, 4.188, 6.916], [5.951, 9.762, 0.881], [7.858, 6.352, 7.95], [9.335, 10.441, 3.443], [1.076, 0.961, 3.003]], "Si": [[0.509, 7.528, 4.391], [2.612, 4.007, 9.197], [1.835, 10.282, 3.366], [8.278, 5.89, 4.476], [5.432, 8.41, 7.244], [4.852, 3.289, 5.57], [5.959, 5.904, 0.338], [2.386, 3.448, 5.053], [0.378, 4.688, 4.868], [9.684, 8.888, 2.81], [7.29, 1.551, 9.148], [10.148, 2.611, 0.447], [6.431, 1.835, 3.278], [2.41, 9.891, 0.582], [6.013, 0.604, 0.468], [0.194, 1.468, 5.776], [2.469, 1.332, 0.269], [3.075, 0.826, 6.051], [6.812, 6.783, 9.194], [1.697, 2.514, 2.195], [4.292, 1.397, 8.73], [0.94, 7.451, 1.542], [6.0, 0.764, 6.532], [9.476, 6.949, 8.171], [7.867, 10.763, 4.243], [0.36, 9.159, 6.924], [6.97, 5.677, 6.579], [10.371, 0.688, 8.434], [5.665, 4.753, 3.119], [5.167, 8.766, 10.481], [9.452, 2.618, 4.192], [10.184, 0.984, 2.766], [8.677, 8.197, 5.696], [0.917, 2.269, 9.486], [6.047, 9.461, 2.541], [2.942, 8.761, 5.619], [2.929, 9.702, 8.401], [9.058, 7.356, 0.366], [4.004, 8.499, 2.78], [9.01, 10.568, 0.185], [7.086, 3.357, 0.681], [9.927, 4.683, 1.935], [5.15, 6.732, 4.658], [0.21, 8.894, 9.749], [5.625, 3.98, 8.691], [2.617, 5.385, 3.181]]}}, "structure_relaxed_by_dft": {"cubic_cell_side_angstrom": 10.839, "positions_angstrom": {"C": [[10.496, 5.579, 7.615], [7.398, 9.498, 5.565], [9.412, 7.502, 4.256], [3.603, 7.306, 1.385], [6.306, 9.733, 6.382], [4.235, 0.626, 10.438], [8.834, 1.623, 8.128], [7.519, 1.588, 5.899], [4.774, 7.19, 0.663], [10.676, 5.11, 6.497], [2.492, 6.434, 1.673], [0.656, 8.726, 3.032], [9.526, 4.515, 3.817], [8.36, 1.688, 6.903], [3.785, 9.889, 10.144], [7.834, 1.787, 4.469]], "N": [[0.323, 3.433, 1.616], [6.149, 0.147, 3.463], [6.645, 6.056, 3.799], [3.942, 8.051, 4.4], [9.084, 8.973, 1.117], [1.277, 8.231, 5.795], [9.888, 7.571, 9.696], [6.697, 3.053, 9.824], [5.589, 3.275, 3.949], [2.621, 10.36, 5.015], [5.725, 5.474, 9.468], [2.498, 3.595, 3.277], [4.256, 5.566, 3.728], [10.049, 10.286, 9.643], [7.498, 6.712, 10.808], [1.285, 9.111, 8.425], [5.93, 1.144, 8.187], [1.844, 1.971, 5.764], [7.531, 0.445, 10.381], [6.097, 4.581, 1.427], [0.023, 0.057, 6.767], [1.264, 5.981, 4.096], [3.028, 9.986, 2.278], [3.186, 0.445, 7.776], [9.712, 8.314, 7.089], [10.212, 6.408, 1.401], [4.059, 3.132, 8.755], [5.72, 6.91, 6.261], [9.777, 1.0, 1.069], [1.186, 8.656, 0.318], [4.643, 1.579, 5.853], [6.499, 1.937, 1.549], [5.924, 8.232, 8.977], [8.809, 3.731, 0.863], [3.713, 8.696, 7.18], [5.949, 4.177, 6.9], [6.018, 9.77, 0.943], [7.862, 6.386, 7.916], [9.295, 10.463, 3.457], [1.016, 0.993, 3.064]], "Si": [[0.52, 7.521, 4.401], [2.594, 4.081, 8.985], [1.788, 10.3, 3.406], [8.277, 5.882, 4.48], [5.417, 8.368, 7.271], [4.877, 3.302, 5.589], [5.93, 5.869, 0.333], [2.38, 3.45, 5.046], [0.362, 4.705, 4.836], [9.636, 8.893, 2.825], [7.309, 1.59, 9.136], [10.158, 2.609, 0.426], [6.366, 1.853, 3.282], [2.43, 9.861, 0.619], [6.033, 0.584, 0.497], [0.22, 1.414, 5.675], [2.441, 1.297, 0.272], [3.089, 0.823, 6.076], [6.829, 6.78, 9.196], [1.691, 2.521, 2.207], [4.309, 1.384, 8.76], [0.957, 7.445, 1.583], [6.001, 0.705, 6.543], [9.488, 6.954, 8.163], [7.739, 10.721, 4.175], [0.394, 9.159, 6.938], [6.968, 5.671, 6.553], [10.386, 0.658, 8.437], [5.665, 4.776, 3.107], [5.225, 8.758, 10.574], [9.388, 2.637, 4.12], [10.126, 0.99, 2.75], [8.723, 8.322, 5.702], [0.943, 2.261, 9.482], [6.145, 9.417, 2.652], [2.953, 8.747, 5.617], [2.955, 9.676, 8.431], [9.062, 7.345, 0.37], [4.004, 8.629, 2.711], [9.008, 10.551, 0.166], [7.095, 3.342, 0.683], [9.934, 4.684, 1.918], [5.145, 6.774, 4.609], [0.219, 8.881, 9.772], [5.632, 3.967, 8.689], [2.634, 5.388, 3.102]]}}, "run_times": ["melt and quenches on learned NEPs in LAMMPS, and an anneal on PET-MAD-S 1.6, 6 runs (98 to 102 atoms): 2,297 to 3,117 s each on 4 vCPUs (Intel Xeon).", "r²SCAN+rVV10 relaxation in VASP, 6 runs (98 to 102 atoms): 294 to 4,526 s each on 16 vCPUs (AMD EPYC, Intel Xeon).", "r²SCAN response to a field in VASP, 3 runs (98 to 102 atoms): 658 to 1,142 s each on 16 vCPUs (AMD EPYC, Intel Xeon).", "r²SCAN+rVV10 force constants in VASP, 3 runs (98 to 102 atoms): 510 to 1,043 s each on 16 vCPUs (AMD EPYC).", "r²SCAN+rVV10 elastic constants in VASP, 6 runs (98 to 102 atoms): 610 to 1,065 s each on 16 vCPUs (AMD EPYC, Intel Xeon).", "HSE06 levels in VASP, 4 runs (98 to 102 atoms): 62 to 161 s each on 16 vCPUs (AMD EPYC, Intel Xeon).", "r²SCAN optical spectrum in VASP, 4 runs (98 to 102 atoms): 379 to 655 s each on 16 vCPUs (AMD EPYC, Intel Xeon).", "r²SCAN response to a field in VASP, with no result: 53 s on 16 vCPUs (Intel Xeon)."]}